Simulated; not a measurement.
{"formula": "La5Ir2Sn", "space_group": "I4/mcm", "property": "Mössbauer parameters", "of": {"nucleus": "119Sn"}, "method": {"name": "r²SCAN", "program": "dft", "known_error": "In our tests its isomer shifts missed 27 measured ones by 0.12 mm/s on average, and its splittings were typically a quarter off, and too large for tin(II)."}, "notes": ["The parameters are for atoms at rest. Velocities are for the γ ray of 23.87 keV. The splitting has the sign of eQVzz, for the excited level's tabulated quadrupole moment Q of −132 mb (Stone, IAEA, INDC(NDS)-0833, 2021).", "The hyperfine field rests on the calculated magnetic order, leaves out its orbital and dipolar parts, and isn't given as a value. At Sb in Pd₂MnSb it was 15% too large (Phys. Rev. C 13, OSTI 7362589).", "The isomer shift is against CaSnO₃ or SnO₂, from the density at the nucleus by a straight line that is fitted to the measured shifts of 27 sites. How well it ranks similar crystals hasn't been tested.", "Spin–orbit coupling is left out, which can move the gradients at and beside Ir and Sn. In our tests it moved some heavy elements' by next to nothing, and Bi's in Bi₂Se₃ by over half.", "The gradients are those of the magnetic state, whose order, uneven filling of the orbitals or slight distortion can give a site a gradient or an asymmetry that the structure's symmetry forbids."], "caution": "The crystal's structure or ground state is in some doubt; see the notes after the results.", "values": {"sites": {"Sn": {"isomer_shift_mm_per_s": 1.83, "quadrupole_splitting_mm_per_s": 0.28, "Vzz_1e21_V_per_m2": -3.34, "asymmetry": 0, "Vzz_axis": "along c (towards a neighbouring La)", "contact_hyperfine_field_T": null}}}, "structure": {"cell": {"a": 8.134, "c": 14.198}, "sites": [["La", "4c", 0, 0, 0], ["La", "16l", 0.1605, 0.6605, 0.1322], ["Ir", "8h", 0.3586, 0.8586, 0], ["Sn", "4a", 0, 0, 0.25]], "relaxed_in": "r²SCAN", "starting_structure": "a calculated one from the Alexandria database"}, "ground_state": {"method": "r²SCAN", "program": "dft", "energy_above_hull_meV_per_atom": 6, "magnetic_order": "ferromagnetic", "kind_of_order_is_decided_in_this_method": false}, "notes_on_the_results": {"notes": ["At Sn the calculation gives a contact hyperfine field of +0.3 T, counted as positive along the crystal's net spin moment.", "By Löwdin's projections, Sn's valence shell holds 1.40 s and 3.22 p electrons, of which the p orbital along the axis of Vzz holds 1.08 electrons, and the two across it 1.07 each on average. These counts move charge from anions to cations, so they compare only between sites with like neighbours, and to about 0.03 electron. In our tests an imbalance of under 0.2 electron followed the gradient poorly. In a few test crystals an s electron was worth about +3.6 mm/s of shift, and a p electron −0.4.", "The remaining notes are on the crystal's structure and ground state.", "DFT often gives a metal weak moments that the real one lacks, so this one's may not be real."]}, "run_times": {"this_property": ["r²SCAN single point with electric field gradients, 2 runs (16 atoms, spin-polarised): 44 s (200 k-points) and 80 s (432 k-points) on 16 vCPUs (AMD EPYC).", "r²SCAN single point (16 atoms, 200 k-points, spin-polarised): 61 s on 16 vCPUs (AMD EPYC).", "Together these used 49 vCPU-minutes."]}}